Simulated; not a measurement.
{"formula": "FeTaO4", "space_group": "Pna2_1", "property": "electric field gradients and quadrupole couplings", "method": {"name": "r²SCAN+U (U = 2.5 eV on Fe)", "program": "dft", "known_error": "In our tests on 74 crystals, none a known magnet or with a U, 83 quadrupole couplings lay typically 10% from the measured ones, but small ones can be far off, and in four salts with nearly degenerate d orbitals Fe's Mössbauer splittings were mostly 1.6 to 3 times too large."}, "notes": ["The gradients are for atoms at rest. Vzz is the tensor's principal value of largest size. A coupling is the size of eQVzz/h, for the isotope's tabulated quadrupole moment Q (Stone, IAEA, INDC(NDS)-0833, 2021). A site's number counts its element's sites in the structure's order.", "Spin–orbit coupling is left out, which can move the gradients at and beside Ta. In our tests it moved some heavy elements' by next to nothing, and Bi's in Bi₂Se₃ by over half.", "The gradients are those of the magnetic state, whose order, uneven filling of the orbitals or slight distortion can give a site a gradient or an asymmetry that the structure's symmetry forbids. Where it makes a site's atoms differ, the largest is given. An NQR line leaves out the hyperfine field of that order, which would split it.", "The remaining notes are on the crystal's structure and ground state.", "In our tests on oxides, the gap in r²SCAN with a U missed measured ones by 0.5 eV on average, and was about as often too wide as too narrow.", "r²SCAN+U can choose the wrong magnetic order, or give one to a crystal that really has none."], "structure": {"cell": {"a": 5.614, "b": 9.306, "c": 5.03}, "sites": [["Fe", "4a", 0.0749, 0.1212, 0], ["Ta", "4a", 0.087, 0.6272, 0.0189], ["O", "4a", 0.1285, 0.24, 0.342], ["O", "4a", 0.1303, 0.5094, 0.6776], ["O", "4a", 0.1383, 0.739, 0.3328], ["O", "4a", 0.1373, 0.0128, 0.6689]], "relaxed_in": "r²SCAN+U (U = 2.5 eV on Fe)", "starting_structure": "a calculated one from the Alexandria database"}, "values": {"sites": {"Fe": {"Vzz_1e21_V_per_m2": 3.1, "asymmetry": 0.71}, "Ta": {"Vzz_1e21_V_per_m2": 15.9, "asymmetry": 0.6, "isotope": "181Ta", "quadrupole_coupling_size_MHz": 1215, "highest_NQR_line_MHz": 250}, "O1": {"Vzz_1e21_V_per_m2": -3.38, "asymmetry": 0.13, "Vzz_axis": "at 82° to its shortest bond (to Ta)", "isotope": "17O", "quadrupole_coupling_size_MHz": 2.09, "highest_NQR_line_MHz": 0.626}, "O2": {"Vzz_1e21_V_per_m2": -3.18, "asymmetry": 0.48, "Vzz_axis": "at 90° to its shortest bond (to Ta)", "isotope": "17O", "quadrupole_coupling_size_MHz": 1.97, "highest_NQR_line_MHz": 0.568}, "O3": {"Vzz_1e21_V_per_m2": 4.08, "asymmetry": 0.75, "Vzz_axis": "towards a neighbouring Fe", "isotope": "17O", "quadrupole_coupling_size_MHz": 2.52, "highest_NQR_line_MHz": 0.695}, "O4": {"Vzz_1e21_V_per_m2": -4.59, "asymmetry": 0.78, "Vzz_axis": "at 84° to its shortest bond (to Fe)", "isotope": "17O", "quadrupole_coupling_size_MHz": 2.84, "highest_NQR_line_MHz": 0.779}}}, "ground_state": {"method": "r²SCAN+U", "program": "dft", "energy_above_hull_meV_per_atom": 16, "magnetic_order": "antiferromagnetic"}, "notes_on_the_results": {"notes": ["By Löwdin's projections, O1's p orbital along the axis of Vzz holds 1.72 electrons, and the two across it 1.66 each on average; O3's p orbital along the axis of Vzz holds 1.64 electrons, and the two across it 1.71 each on average; O4's p orbital along the axis of Vzz holds 1.76 electrons, and the two across it 1.67 each on average. These counts move charge from anions to cations, so they compare only between sites with like neighbours, and to about 0.03 electron. In our tests an imbalance of under 0.2 electron followed the gradient poorly.", "The remaining notes are on the crystal's structure and ground state.", "The crystal lies 16 meV per atom above another structure of this formula, one from the Materials Project in space group P2/c."]}, "run_times": {"this_property": ["r²SCAN+U single point with electric field gradients (24 atoms, 150 k-points, spin-polarised): 89 s on 16 vCPUs (Intel Xeon).", "r²SCAN+U single point (24 atoms, 150 k-points, spin-polarised): 80 s on 16 vCPUs (Intel Xeon).", "Together these used 45 vCPU-minutes."]}}